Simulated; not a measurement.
{"formula": "MgRhPdSn", "space_group": "F-43m", "property": "optical response and colour of a metal", "method": {"name": "r²SCAN", "program": "dft", "known_error": "In our tests on 21 metals, its reflectance near 633 nm missed the measured one by 4 percentage points in the median, but by 19 to 28 in copper, TiN and AuAl₂, and in an earlier test by 38 in VN."}, "notes": ["The spectrum is that of independent particles, without local fields or spin–orbit coupling. The free electrons' damping isn't calculated, but taken as 0.1 eV. The transitions between bands are smeared by 0.1 eV, and their lifetimes, which would smooth peaks and dips, are left out.", "A reflectance is a flat surface's at normal incidence, and the colour is that of its mirror reflection in daylight. They and ε are means over polarisations. The film is free-standing and has that mean ε, and the sunlight is AM1.5G. The sphere is far smaller than the wavelength, and a value for a range is a mean over photon energy. The dip is the lowest clear local minimum from 390 to 750 nm, and its place is only rough.", "The lowest plasmon is taken as the first energy at which ε₁ rises through zero with an ε₂ under 2, or under 5 if that zero is sharp. The strongest peak of energy loss can lie far higher. Over 8 eV ε₁ often grazes zero, so the plasmon can be many eV wide, and another zero could have counted. Its energy hasn't been tested against measurement."], "values": {"unscreened_plasma_energy_of_free_electrons_eV": 6.34, "lowest_plasmon_eV": 16.64, "interband_onset_eV": null, "reflectance_percent": {"450 nm": 31, "550 nm": 41, "633 nm": 43, "650 nm": 46}, "permittivity_at_633_nm": {"ε1": -1.7, "ε2": 7.6}, "dip_in_reflectance": {"wavelength_nm": 460, "reflectance_percent": 31}, "interband_ε2": {"0.5 eV": 42, "0.75 eV": 11, "1 eV": 5.6, "1.25 eV": 5.6, "1.5 eV": 6.5, "2 eV": 7.2, "3 eV": 8.6, "5 eV": 6.2}, "plasmonic_quality_−ε1/ε2_at_633_nm": 0.22, "colour_CIELAB": {"L*": 69, "a*": -1, "b*": 10, "C*": 10}, "sunlight_absorbed_by_an_opaque_piece_percent": 39, "daylight_through_a_10_nm_film_percent": 46, "absorption_of_a_small_sphere_in_water_um2_per_um3": {"400 to 700 nm": 25, "700 to 1350 nm": 9.2}, "mean_interband_ε2_from_800_to_2500_nm": 10}, "structure": {"cell": {"a": 6.364}, "sites": [["Mg", "4a", 0, 0, 0], ["Rh", "4c", 0.25, 0.25, 0.25], ["Pd", "4d", 0.75, 0.75, 0.75], ["Sn", "4b", 0.5, 0.5, 0.5]], "relaxed_in": "r²SCAN", "starting_structure": "a calculated one from the Alexandria database"}, "ground_state": {"method": "r²SCAN", "program": "dft", "energy_above_hull_meV_per_atom": 45, "magnetic_order": "none"}, "notes_on_the_results": {"notes": ["The mean ε₁ first rises through zero at 2.42 eV, but with an ε₂ of 7.6 that is too damped to count as a plasmon. The lowest zero that is sharp, or has little loss, is the plasmon at 16.64 eV.", "Up to 8 eV, the mean ε₂ of the transitions between bands has local peaks of 8.4 at 2.2 eV, 11 at 3.5 eV and 7.2 at 6.2 eV. It is already over 1 at 0.3 eV, the lowest energy that is looked at, so no onset is given. A clear window, in which it stays under 1 just above the plasmon, is looked for only where the plasmon lies under 5 eV.", "Between 0.5 and 5 eV, a small sphere of it in water absorbs with its most prominent peak at 2.46 eV, where its cross-section for each volume is 28 μm² per μm³ and ε is 0.27 + 7.3i. By 5 eV that cross-section has risen further, to 59. The sphere's plasmon needs ε₁ near −3.5 and a small ε₂."]}, "run_times": {"this_property": ["r²SCAN single point with independent-particle optics (4 atoms, 1,024 k-points, 62 bands, k·p interpolation between the k-points): 24 s on 4 vCPUs (AMD EPYC)."]}}